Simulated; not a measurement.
{"series": "added X (11.2 per nm², or 3/4 for each (1×1) cell of the unreconstructed face), on bare Pt(111)", "what_changes": "the halogen X", "about": "These values are gathered from the members' own records, and the series may have further members that aren't given here. A pair of members is compared in the methods that have both. The methods disagree on it if two put it in opposite orders, each by more than any stated margin, and it's otherwise too close to tell if one is within that margin. Signs are counted likewise. A percentage is null where the mean size is within the margin. Agreement between methods doesn't show that they're right.", "quantities": [{"quantity": "the mean energy of 1/2 X₂(g) → X(surface), in eV", "methods_and_checks": ["r²SCAN+rVV10, on the lowest structures that a search on learned potentials and DFT's relaxations found. A mean or a change counts from the starting surface. RPBE and rev-vdW-DF2 are single points on the r²SCAN+rVV10 structures and lattice, and of those only rev-vdW-DF2 has dispersion. The cell keeps the untreated lattice, so a modified layer can be strained. Energies have no zero-point, thermal or spin–orbit terms, and none is a barrier. Against measurements, r²SCAN+rVV10 overbound atoms on metals by a mean 12% of their bonds (28% for halogens), where RPBE erred by 5%, and its shifts of levels were off by 38%. Both missed our marks."], "agreement": {"margin": 0.03, "all methods": {"on_each_pair's_order": {"agree": 3, "disagree": 0}}, "RPBE against r²SCAN+rVV10": {"on_each_pair's_order": {"agree": 3, "disagree": 0}, "mean_difference": 0.667, "mean_absolute_difference_as_percent_of_the_mean_size": 55.4}, "rev-vdW-DF2 against r²SCAN+rVV10": {"on_each_pair's_order": {"agree": 3, "disagree": 0}, "mean_difference": 0.167, "mean_absolute_difference_as_percent_of_the_mean_size": 13.9}}}, {"quantity": "the change of the work function, in eV", "methods_and_checks": ["r²SCAN+rVV10, on the lowest structures that a search on learned potentials and DFT's relaxations found. A mean or a change counts from the starting surface. RPBE and rev-vdW-DF2 are single points on the r²SCAN+rVV10 structures and lattice, and of those only rev-vdW-DF2 has dispersion. The cell keeps the untreated lattice, so a modified layer can be strained. Energies have no zero-point, thermal or spin–orbit terms, and none is a barrier. Against measurements, r²SCAN+rVV10 overbound atoms on metals by a mean 12% of their bonds (28% for halogens), where RPBE erred by 5%, and its shifts of levels were off by 38%. Both missed our marks. A rebuilt layer's shift of levels depends on the structure that its search ended in, which all the methods share. In 76 such layers a second search moved it by a mean 22% (0.24 eV) in r²SCAN+rVV10, and by up to 2 eV, with a change of sign. It moved 78 plain overlayers' shifts by a mean 4%, and seven of those by 0.05 to 0.5 eV."], "agreement": {"margin": 0.03, "all methods": {"on_each_pair's_order": {"agree": 3, "disagree": 0}}, "RPBE against r²SCAN+rVV10": {"on_each_pair's_order": {"agree": 3, "disagree": 0}, "mean_difference": -0.0533, "mean_absolute_difference_as_percent_of_the_mean_size": 6.3}, "rev-vdW-DF2 against r²SCAN+rVV10": {"on_each_pair's_order": {"agree": 3, "disagree": 0}, "mean_difference": -0.26, "mean_absolute_difference_as_percent_of_the_mean_size": 30.7}}}, {"quantity": "the energy to take off PtX₂(g), in eV"}, {"quantity": "the energy to take off PtX₄(g), in eV", "methods_and_checks": ["r²SCAN+rVV10. Each value is one local removal from the lowest structure that a search found, with ligands from within 5 Å. What stays behind was only relaxed, so a value is an upper bound, and can jump by several eV between members with the atom that was within reach and how well its hole heals. All the methods share those structures, so their agreement doesn't make such a jump a trend in etching. None has been checked against a measurement. RPBE and rev-vdW-DF2 are single points on the r²SCAN+rVV10 structures and lattice, and of those only rev-vdW-DF2 has dispersion. The cell keeps the untreated lattice, so a modified layer can be strained. Energies have no zero-point, thermal or spin–orbit terms, and none is a barrier."], "agreement": {"margin": 0.03, "all methods": {"on_each_pair's_order": {"agree": 3, "disagree": 0}}, "RPBE against r²SCAN+rVV10": {"on_each_pair's_order": {"agree": 3, "disagree": 0}, "mean_difference": -2.29, "mean_absolute_difference_as_percent_of_the_mean_size": 77.1}, "rev-vdW-DF2 against r²SCAN+rVV10": {"on_each_pair's_order": {"agree": 3, "disagree": 0}, "mean_difference": -0.38, "mean_absolute_difference_as_percent_of_the_mean_size": 12.8}}}]}